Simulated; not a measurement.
{"formula": "KPb2Cl5", "space_group": "P2_1/c", "property": "the elastic constants, and the bulk, shear and Young's moduli, in a hybrid", "method": {"name": "small strains in a hybrid, starting from the crystal as relaxed in PBE0", "program": "dft", "run_in": "PBE0", "as_run": ["The DFT code strained the relaxed crystal in PBE0. Its stresses are corrected for a coarse k-mesh by runs of r²SCAN."], "by_quantity": ["bulk modulus: PBE0, Hill's mean"], "in_general": "The crystal is strained slightly along each independent direction, in the hybrid that relaxed it and its own magnetic order. Each cell's atoms are relaxed on a coarse k-mesh, and r²SCAN's change of stress on a fine one corrects for that, except in a magnetic or correlated insulator, or where a strain nearly closes r²SCAN's gap. The moduli are Hill's means at 0 K. The DFT code relaxes the crystal and each strained cell's atoms, and gives the stresses. Our own scripts combine them and fit the constants."}, "notes": ["The DFT code strained the relaxed crystal in PBE0. Its stresses are corrected for a coarse k-mesh by runs of r²SCAN."], "values": {"bulk_modulus_in_GPa": 18, "shear_modulus_in_GPa": 10, "Young's_modulus_in_GPa": 26}, "structure": {"cell": {"a": 8.894, "b": 8.121, "c": 12.657, "beta": 90.22}, "sites": [["K", "4e", 0.0115, 0.0455, 0.3268], ["Pb", "4e", 0.2436, 0.5638, 0.4956], ["Pb", "4e", 0.514, -0.0112, 0.3259], ["Cl", "4e", 0.0397, 0.1754, 0.0805], ["Cl", "4e", 0.2657, 0.6885, 0.7172], ["Cl", "4e", 0.262, 0.1471, 0.811], ["Cl", "4e", 0.2807, 0.5434, 0.9972], ["Cl", "4e", 0.4586, 0.1619, 0.1021]], "relaxed_in": "PBE0", "starting_structure": "a measured one from the Crystallography Open Database"}, "notes_on_the_results": {"notes": ["Elastic constants in GPa (atoms relaxed under strains of about 1%, x along a and y in the plane of a and b): C₁₁ = 37.1, C₁₂ = 11.3, C₁₃ = 15.9, C₂₂ = 21.8, C₂₃ = 10.8, C₃₃ = 36.9, C₄₄ = 11.1, C₅₅ = 10.1, C₆₆ = 12.5, C₁₅ = 2.9, C₂₅ = 1.5, C₃₅ = 1.0, C₄₆ = 0.2.", "A polycrystal, by Hill's mean: bulk modulus 18.1 GPa, shear modulus 10.4 GPa, Young's modulus 26.1 GPa, Poisson's ratio 0.26.", "Held at the hybrid's lattice and not its own, and with its atoms relaxed, r²SCAN gives a bulk modulus of 19.9 GPa and a shear modulus of 11.0 GPa."]}, "run_times": {"this_calculation": ["r²SCAN relaxation in a fixed cell for the elastic constants, 9 runs (32 atoms, 24 k-points): from 76 s to 3.9 min (both of those: 7 steps) on 16 vCPUs, summing to 19 min.", "PBE0 relaxation in a fixed cell for the elastic constants, 8 runs (32 atoms, 2 k-points): from 7.0 min (6 steps) to 15 min (7 steps) on 16 vCPUs, summing to 82 min.", "r²SCAN single point for the elastic constants, 8 runs (32 atoms, 2 k-points): 8 to 15 s each on 4 vCPUs, summing to 89 s.", "r²SCAN single point for the elastic constants, 8 runs (32 atoms, 24 k-points): 8 to 19 s each on 16 vCPUs, summing to 1.7 min.", "Together these used 27 vCPU-hours."]}}